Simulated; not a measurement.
{"formula": "YInSn2Cl8", "space_group": "P-1", "property": "electric field gradients and quadrupole couplings", "method": {"name": "r²SCAN+rVV10", "program": "dft", "known_error": "In our tests on 74 crystals, 83 quadrupole couplings of various elements lay typically 10% from the measured ones, and within 25% four times in five, though small ones can be far off."}, "notes": ["The gradients are for atoms at rest. Vzz is the tensor's principal value of largest size. A coupling is the size of eQVzz/h, for the isotope's tabulated quadrupole moment Q (Stone, IAEA, INDC(NDS)-0833, 2021). A site's number counts its element's sites in the structure's order.", "Spin–orbit coupling is left out, which can move the gradients at and beside In and Sn. In our tests it moved some heavy elements' by next to nothing, and Bi's in Bi₂Se₃ by over half.", "The remaining notes are on the crystal's structure and ground state.", "The gap of a halide in r²SCAN+rVV10 is typically 25 to 35% too narrow, by our tests."], "caution": "Some of these results are doubtful; see the notes after them.", "values": {"sites": {"Y": {"Vzz_1e21_V_per_m2": -3.32, "asymmetry": 0.27}, "In": {"Vzz_1e21_V_per_m2": -3.86, "asymmetry": 0.68, "isotope": "115In", "quadrupole_coupling_size_MHz": 72.0, "highest_NQR_line_MHz": 11.5}, "Sn": {"Vzz_1e21_V_per_m2": -14.1, "asymmetry": 0.19}, "Cl1": {"Vzz_1e21_V_per_m2": 6.01, "asymmetry": 0.94, "Vzz_axis": "at 20° to its shortest bond (to Y)", "isotope": "35Cl", "quadrupole_coupling_size_MHz": 11.9, "highest_NQR_line_MHz": 6.76}, "Cl2": {"Vzz_1e21_V_per_m2": 9.3, "asymmetry": 0.61, "Vzz_axis": "at 32° to its shortest bond (to Y)", "isotope": "35Cl", "quadrupole_coupling_size_MHz": 18.4, "highest_NQR_line_MHz": 9.73}, "Cl3": {"Vzz_1e21_V_per_m2": 7.03, "asymmetry": 0.9, "Vzz_axis": "at 37° to its shortest bond (to Y)", "isotope": "35Cl", "quadrupole_coupling_size_MHz": 13.9, "highest_NQR_line_MHz": 7.82}, "Cl4": {"Vzz_1e21_V_per_m2": 11.0, "asymmetry": 0.14, "Vzz_axis": "towards a neighbouring Sn", "isotope": "35Cl", "quadrupole_coupling_size_MHz": 21.8, "highest_NQR_line_MHz": 10.9}}}, "structure": {"cell": {"a": 5.983, "b": 6.556, "c": 9.122, "alpha": 84.01, "beta": 87.47, "gamma": 90.86}, "sites": [["Y", "1a", 0, 0, 0], ["In", "1b", 0, 0, 0.5], ["Sn", "2i", 0.534, 0.5147, 0.7434], ["Cl", "2i", 0.2232, 0.839, 0.7886], ["Cl", "2i", 0.256, 0.3392, 0.9621], ["Cl", "2i", 0.263, 0.864, 0.215], ["Cl", "2i", 0.2503, 0.3905, 0.5729]], "relaxed_in": "r²SCAN+rVV10", "starting_structure": "a calculated one from the Alexandria database"}, "ground_state": {"method": "r²SCAN+rVV10", "program": "dft", "energy_above_hull_meV_per_atom": 62, "magnetic_order": "none"}, "notes_on_the_results": {"notes": ["By Löwdin's projections, Cl2's p orbital along the axis of Vzz holds 1.70 electrons, and the two across it 1.88 each on average; Cl3's p orbital along the axis of Vzz holds 1.73 electrons, and the two across it 1.86 each on average; Cl4's p orbital along the axis of Vzz holds 1.66 electrons, and the two across it 1.89 each on average. These counts move charge from anions to cations, so they compare only between sites with like neighbours, and to about 0.03 electron. In our tests such counts followed large changes of a gradient, but not always those of about 10%.", "Where the asymmetry is near 1, Vzz's sign and axis say little.", "The remaining notes are on the crystal's structure and ground state.", "The crystal's relaxation moved far from the starting structure."]}, "run_times": {"this_property": ["r²SCAN+rVV10 single point with electric field gradients (12 atoms, 120 k-points): 13 s on 16 vCPUs (Intel Xeon).", "r²SCAN+rVV10 single point (12 atoms, 120 k-points): 22 s on 16 vCPUs (Intel Xeon).", "Together these used 9.3 vCPU-minutes."]}}